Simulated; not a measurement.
{"formula": "USi2", "space_group": "I4_1/amd", "property": "relaxed structure and ground state", "method": {"name": "optB88-vdW", "program": "VASP 6.6.1", "in_general": "The crystal is relaxed with density functional theory in VASP, a plane-wave PAW code, using optB88-vdW, a nonlocal van der Waals functional, with spin. DFT starts from a learned potential's guess (PET-MAD or PET-OMat) where that lies near the starting structure, and from the starting structure too where the guess goes far. A few collinear magnetic orders are tried wherever a moment survives, and the relaxation keeps the starting symmetry unless such an order lowers it. All this is at 0 K, for perfectly ordered crystals, without zero-point energy, spin–orbit coupling or a Hubbard U. VASP gives the energies, forces and stresses, and our own optimiser moves the atoms and the cell, with the stress corrected for the finite cutoff.", "caveats": ["The moments on uranium are the spins alone, without the orbital moment, which opposes the spin and is usually as large or larger. The real moments on uranium, and their order, may be quite different, and in many such metals they vanish.", "Spin–orbit coupling, which is left out, splits the 5f bands of uranium, and DFT can miss strong correlation in them, so the real states at the Fermi level may be quite different.", "A partly filled f shell can have several states, which VASP didn't search, so this one may not be the lowest. We haven't tested this functional against measurements on such crystals.", "Real samples usually lack some of their Si. This is the ideal structure, with none missing."]}, "notes": ["The moments on uranium are the spins alone, without the orbital moment, which opposes the spin and is usually as large or larger. The real moments on uranium, and their order, may be quite different, and in many such metals they vanish.", "Uranium has no stable isotope, so this crystal is radioactive.", "A partly filled f shell can have several states, which VASP didn't search, so this one may not be the lowest. We haven't tested this functional against measurements on such crystals."], "caution": "Some of these results are doubtful; see the notes after them.", "structure": {"origin_choice": 2, "cell": {"a": 3.927, "c": 14.272}, "sites": [["U", "4a", 0, 0.75, 0.125], ["Si", "8e", 0, 0.25, 0.2931]], "relaxed_in": "optB88-vdW", "starting_structure": "a calculated one from the Materials Project", "before_relaxation": {"left_out_as_compressed": true, "compared_with": "the relaxed cell, which is over 3% larger"}}, "values": {"volume_Å3_per_atom": 18.35, "density_g_per_cm3": 8.88, "formation_energy_eV_per_atom": -0.257, "band_gap_eV": 0.0, "magnetic_order": "antiferromagnetic", "net_spin_moment_μB_per_formula_unit": 0.0, "largest_atomic_spin_moment_μB": 1.82}, "notes_on_the_results": {"notes": ["Relaxed USi₂: space group I4_1/amd, 6 atoms in the primitive cell, 18.35 Å³ per atom, 8.88 g/cm³", "Neighbours: U has 12 Si (8 at 3.01 and 4 at 3.10 Å). Si has 3 Si (2 at 2.32 and 1 at 2.34 Å) and 6 U (4 at 3.01 and 2 at 3.10 Å). The shortest U–U distance is 3.93 Å.", "Formation energy: −0.257 eV per atom, from α-U (space group Cmcm) and Si (space group Fd-3m).", "Magnetism: antiferromagnetic, with no net moment. Spins are parallel out to 3.93 Å, and opposed in all of the U–U pairs at 4.07 Å and in none at 5.55 Å. The spins form alternating (001) layers, 3.6 Å apart. The moments within atomic spheres, whose radii are about 0.4 of each atom's shortest bond and so grow with it, are U ±1.82 μB.", "This is the lowest state found from seven collinear starts. On the structure relaxed from parallel spins, rougher runs with fewer k-points give the states these energies in meV per U, by the share of U–U pairs that are opposed: this order (none at 3.93 Å and all at 4.07 Å), −83; all at 3.93 Å and half at 4.07 Å, −70; half at 3.93 Å and 3/4 at 4.07 Å, −57; none at 3.93 Å and half at 4.07 Å, −30; parallel, 0. With the full k-points, and relaxed only where that promised a gain, this state lies 85 meV per U below parallel spins. Relaxing this order promised next to no gain, so its structure is the one to which the parallel start relaxed. The list leaves out further states, from −26 up.", "The fillings of the 5f orbitals in these states weren't compared, so some of the difference between them may not be a coupling of the spins. A test from parallel spins can end in the filling that they have here, and so can't rule that out.", "Band gap (optB88-vdW): none, so it is a metal. The density of states at the Fermi level, averaged over about 0.1 eV, is 1.24 per eV per atom. Spin–orbit coupling, which is left out, splits the 5f bands of uranium, and DFT can miss strong correlation in them, so the real states at the Fermi level may be quite different."]}, "run_times": {"this_calculation": ["VASP, optB88-vdW single point, 12 runs: from 21 s (6 atoms, 243 k-points, light settings) to 3.3 min (12 atoms, 144 k-points, spin-polarised, light settings) on 16 vCPUs, summing to 17 min.", "The learned potential PET-OMat, finite-difference Hessian to precondition DFT's relaxation (6 atoms): 9 s on 4 vCPUs (AMD EPYC).", "VASP, optB88-vdW relaxation (6 atoms, 243 k-points, spin-polarised, 4 steps): 3.2 min on 16 vCPUs (AMD EPYC).", "VASP, optB88-vdW single point with band energies (6 atoms, 400 k-points, bands at 127 k-points, spin-polarised): 80 s on 16 vCPUs (Intel Xeon).", "Together these used 5.9 vCPU-hours."]}}